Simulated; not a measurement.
{"formula": "Hf5Ge3B", "space_group": "P6_3/mcm", "property": "optical response and colour of a metal", "method": {"name": "r²SCAN", "program": "dft", "known_error": "In our tests on 21 metals, its reflectance near 633 nm missed the measured one by 4 percentage points in the median, but by 19 to 28 in copper, TiN and AuAl₂, and in an earlier test by 38 in VN."}, "notes": ["The spectrum is that of independent particles, without local fields or spin–orbit coupling. The free electrons' damping isn't calculated, but taken as 0.1 eV. The transitions between bands are smeared by 0.1 eV, and their lifetimes, which would smooth peaks and dips, are left out.", "A reflectance is a flat surface's at normal incidence, and the colour is that of its mirror reflection in daylight. They and ε are means over polarisations. The film is free-standing and has that mean ε, and the sunlight is AM1.5G. The sphere is far smaller than the wavelength, and a value for a range is a mean over photon energy. The dip is the lowest clear local minimum from 390 to 750 nm, and its place is only rough.", "The lowest plasmon is taken as the first energy at which ε₁ rises through zero with an ε₂ under 2, or under 5 if that zero is sharp. The strongest peak of energy loss can lie far higher. Over 8 eV ε₁ often grazes zero, so the plasmon can be many eV wide, and another zero could have counted. Its energy hasn't been tested against measurement."], "values": {"unscreened_plasma_energy_of_free_electrons_eV": 2.87, "least_unscreened_plasma_energy_over_polarisations_eV": 2.24, "polarisation_of_plasmon_and_onset": "along c", "lowest_plasmon_eV": 18.81, "interband_onset_eV": null, "reflectance_percent": {"450 nm": 50, "550 nm": 48, "633 nm": 44, "650 nm": 44}, "permittivity_at_633_nm": {"ε1": 11, "ε2": 15}, "dip_in_reflectance": {"wavelength_nm": 740, "reflectance_percent": 42}, "interband_ε2": {"0.5 eV": 67, "0.75 eV": 26, "1 eV": 18, "1.25 eV": 19, "1.5 eV": 16, "2 eV": 15, "3 eV": 16, "5 eV": 11}, "colour_CIELAB": {"L*": 75, "a*": -3, "b*": -2, "C*": 4}, "sunlight_absorbed_by_an_opaque_piece_percent": 49, "daylight_through_a_10_nm_film_percent": 23, "width_of_hyperbolic_range_eV": 0.0, "absorption_of_a_small_sphere_in_water_um2_per_um3": {"400 to 700 nm": 10, "700 to 1350 nm": 6.4}, "mean_interband_ε2_from_800_to_2500_nm": 25}, "structure": {"cell": {"a": 8.013, "c": 5.582}, "sites": [["Hf", "4d", "1/3", "2/3", 0], ["Hf", "6g", 0.2407, 0, 0.25], ["Ge", "6g", 0.6021, 0, 0.25], ["B", "2b", 0, 0, 0]], "relaxed_in": "r²SCAN", "starting_structure": "a calculated one from the Open Quantum Materials Database"}, "ground_state": {"method": "r²SCAN", "program": "dft", "energy_above_hull_meV_per_atom": 10, "magnetic_order": "none"}, "notes_on_the_results": {"notes": ["The free electrons' plasma energy is 2.87 eV (2.2 across c and 3.8 along c). The plasmon is given for light polarised along c, where the crystal conducts best. That polarisation's ε₁ first rises through zero at 1.21 eV, but with an ε₂ of 17 that is too damped to count as a plasmon. The lowest zero that is sharp, or has little loss, is the plasmon at 18.81 eV.", "Up to 8 eV, the mean ε₂ of the transitions between bands has a local peak of 21 at 2.4 eV. For light polarised along c, the ε₂ of the transitions between bands is already over 1 at 0.3 eV, the lowest energy that is looked at, so no onset is given. A clear window, in which it stays under 1 just above the plasmon, is looked for only where the plasmon lies under 5 eV.", "At 633 nm, depending on the polarisation, it reflects 42% across c and 48% along c, a contrast of 5 points by the unrounded values.", "The absorption of a small sphere of it in water has no strong, clear peak between 0.5 and 5 eV, but rises to 42 μm² per μm³ by 5 eV. The sphere's plasmon needs ε₁ near −3.5 and a small ε₂.", "From 4.44 eV to 5.63 eV, ε₁ is negative for one polarisation and positive for another, and that is the widest of several such stretches. But to count as hyperbolic it has to be larger in size than ε₂ in both, and no such range is 0.05 eV wide. Within that stretch it comes nearest at 5.20 eV, where ε is 1.7 + 11i across c and −1.1 + 10i along c."]}, "run_times": {"this_property": ["r²SCAN single point with independent-particle optics (18 atoms, 288 k-points, 320 bands, k·p interpolation between the k-points): 2.9 min on 4 vCPUs (AMD EPYC)."]}}